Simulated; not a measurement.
{"step": "the O vacancy + H₂ → 2 H on its cations", "site": "a vacancy of O", "place": "6.1 Å into the amorphous HfO₂ from interface 1, monolayer WS₂ under amorphous HfO₂", "stack": "amorphous HfO₂ on monolayer WS₂", "series": ["the reactions of one O vacancy (at O159, a vacancy of O) in a stack of amorphous HfO₂ on monolayer WS₂, by the reagent", "the step the O vacancy + H₂ → 2 H on its cations, at the O vacancy of amorphous HfO₂ in a stack of amorphous HfO₂ on monolayer WS₂, by its depth at interface 1, monolayer WS₂ under amorphous HfO₂", "the O vacancy + H₂ → 2 H on its cations, at the vacancy that O159 leaves in a stack of amorphous HfO₂ on monolayer MoS₂, and in stacks of the same bonding, by the sheet's metal"], "model": "The clean cell has 198 atoms and is 12.7 × 11.0 Å in the plane. It repeats 6 Å of monolayer WS₂ and 13 Å of amorphous HfO₂, with no vacuum. The periodic stack alternates unstrained monolayer WS₂ with amorphous HfO₂, whose outermost O atoms are 11 Å apart, across van der Waals gaps. One S atom has a weak bond of 2.9 Å to an exposed Hf. The oxide's faces have 2.9 hydroxyl groups per nm². The oxide was melted and quenched alone, between flat walls, on the learned potential NEP89, and then annealed on the learned potential PET-MAD, while a restraint kept the film from polarising along the normal. This one was chosen from 8 that r²SCAN+rVV10 relaxed, by their energies, gaps, built-in fields and odd coordinations. It was made with Mo, of which W then replaced all. r²SCAN+rVV10 aged it by keeping whichever of 294 local disturbances lowered it without ordering the glass further, and relaxed its atoms and its period. It is one model of many possible local structures.", "method": "Plane-wave PAW DFT in our DFT code, with waves that fade out about a cutoff of 510 eV and end at 561, the one k-point (¼, ¼, ¼) and 0.01 eV of Gaussian smearing. A model of springs sketched routes for this step, with its possible partners and the sides from which they meet. A learned potential followed those, and proposed 2 routes. The meta-GGA r²SCAN took a single point at each one's top, and relaxed the ends of each, with all atoms free in a fixed lattice. It ran a climbing-image nudged elastic band of five inner images on 1 of them. The screened hybrid HSE06 then relaxed that route's ends and band again. The values in the double range-separated hybrid HISS are single points on HSE06's structures. The values in the GGA RPBE are single points on r²SCAN's structures. In this stack r²SCAN has rVV10 and HSE06 has D3(BJ), and the others have no dispersion. The periodic images of each stage's fitted dipole are removed by this study's own model of layered dielectrics. In the model that corrects for periodic images, the sheet has its bulk crystal's permittivities over one layer's spacing, and a further 0.6 Å of vacuum, with smoothed edges, parts it from the insulator on each side. That width was fitted to the far atoms' potentials in 58 charged states of such stacks with glasses, and in five with h-BN. Every functional's start, top and end were solved with a search for lower electronic states. This is one step at one site of one model, and another mechanism can be lower. The energies have no vibrations, tunnelling or temperature.", "known_errors": "Against 10 measured activation energies of H₂'s reaction with dangling bonds and of the H's loss, with zero-point terms, HSE06 was 0.35 eV off on average (16% of their size). That missed our marks, but beat predicting no change between like cases. The others' mean misses were: HISS 0.36 eV (17%), r²SCAN 0.39 eV (18%). At the Si and Ge of a channel, its barriers counted from H₂ in the gas were on average 0.33 eV too low (21%), and its energies to free an H atom 0.48 eV too high (18%). Some of the measured barriers count from H₂ dissolved in the oxide, which could move that first error by 0.1 eV (6%) either way. Those are all in Si, SiGe, SiC or SiO₂, and no other material's, passivant's or step's energy was checked. In 162 cases drawn at random, a wider search from another seed found a top over 0.1 eV lower in r²SCAN for 11, by up to 1.05 eV (65% of its barrier). In 124 cases, VASP's r²SCAN barrier on the same structures differed by 0.01 eV on average (0.9%). A site alone was relaxed once from the clean stack's structure, with no search for lower forms. ", "notes": ["In HSE06 and r²SCAN the start's H₂ is stretched, so it is bound to the site and not free.", "The two paths differ in whether Hf53–O155 changes, so some of the functionals' spread may come from that."], "conventions": "The reaction energy is the end's less the start's. Each is this route's own local minimum, with the reactants or the products side by side, and their lowest form can lie well under it. Atoms keep their numbers in the clean stack, but for added ones and the site's own H, which follow those, and z runs across the layers. Each near atom is given in one periodic image, so a bond may cross the cell's edge. An IAO charge is an atom's charge in our DFT code's intrinsic atomic orbitals.", "bonds_in_HSE06": {"broken": ["Hf52–O168", "Hf52–H200", "Hf53–O155", "H199–H200"], "formed": ["Hf58–H199", "Hf63–O168", "Hf71–H200", "Hf88–H200"]}, "barrier_eV": {"HSE06": 0.12, "HISS": 0.16, "r²SCAN": 0.07, "RPBE": 0.09}, "reverse_barrier_eV": {"HSE06": 1.67, "HISS": 1.9, "r²SCAN": 1.57, "RPBE": 1.47}, "reaction_energy_eV": {"HSE06": -1.56, "HISS": -1.74, "r²SCAN": -1.49, "RPBE": -1.38}, "eV over the neutral site alone and H₂ in the gas": {"start": {"HSE06": 0.08, "HISS": 0.32, "r²SCAN": 0.11, "RPBE": 0.63}, "top": {"HSE06": 0.19, "HISS": 0.48, "r²SCAN": 0.18, "RPBE": 0.72}, "end": {"HSE06": -1.48, "HISS": -1.42, "r²SCAN": -1.39, "RPBE": -0.75}}, "agreement_of_the_functionals": {"spread_of_the_barrier": "0.09 eV, or 75% of HSE06's barrier", "all_give_the_reaction_energy_one_sign": true}, "paths": {"HSE06": {"distance_along_it_angstrom": [0.0, 0.9, 2.09, 3.1, 4.38, 5.37, 6.67], "uncorrected_energy_eV": [0.0, 0.12, -1.02, -1.07, -1.37, -1.54, -1.56], "lengths_angstrom": {"Hf52–O168": [2.19, 2.19, 2.17, 2.18, 2.29, 2.74, 2.85], "Hf52–H199": [2.14, 1.93, 1.82, 1.83, 2.0, 1.93, 1.92], "Hf52–H200": [2.12, 2.13, 2.94, 3.37, 3.52, 3.39, 3.37], "Hf53–O155": [2.51, 2.5, 2.47, 2.43, 2.48, 2.7, 2.99], "Hf58–H199": [4.59, 4.18, 4.25, 3.56, 2.51, 2.03, 2.01], "Hf63–O168": [2.96, 3.05, 3.28, 3.16, 2.75, 2.31, 2.26], "Hf71–H199": [3.46, 3.16, 3.26, 3.05, 3.2, 3.16, 3.18], "Hf71–H200": [2.97, 2.55, 2.04, 1.91, 1.85, 1.94, 1.95], "Hf88–H200": [2.89, 2.51, 2.0, 1.91, 1.89, 1.94, 1.95], "H199–H200": [0.78, 0.97, 2.17, 1.98, 1.92, 1.96, 1.97]}}, "r²SCAN": {"distance_along_it_angstrom": [0.0, 0.85, 1.82, 2.59, 3.95, 4.87, 5.82], "uncorrected_energy_eV": [0.0, 0.07, -0.86, -1.0, -1.24, -1.41, -1.49], "lengths_angstrom": {"Hf52–O168": [2.2, 2.2, 2.19, 2.16, 2.22, 2.43, 2.79], "Hf52–H199": [2.13, 1.94, 1.83, 1.82, 1.94, 1.98, 1.92], "Hf52–H200": [2.11, 2.13, 2.68, 3.18, 3.51, 3.47, 3.37], "Hf58–H199": [4.57, 4.2, 4.35, 3.93, 2.98, 2.2, 2.02], "Hf63–O168": [2.95, 3.05, 3.21, 3.28, 2.95, 2.55, 2.29], "Hf71–H199": [3.44, 3.16, 3.27, 3.05, 3.13, 3.18, 3.18], "Hf71–H200": [2.93, 2.55, 2.12, 1.96, 1.84, 1.88, 1.94], "Hf88–H200": [2.87, 2.52, 2.05, 1.95, 1.89, 1.92, 1.95], "H199–H200": [0.79, 0.96, 2.03, 2.06, 1.9, 1.93, 1.97]}}}, "hydrogen's_vibrations_in_r²SCAN": {"moving_atoms_with_all_others_held": ["H199", "H200"], "harmonic_modes_per_cm": {"start": [378, 522, 702, 898, 1270, 3605], "top": ["429i", 688, 1102, 1184, 1389, 1729], "end": [741, 779, 862, 1231, 1585, 1770], "H₂ in the gas": [4437]}, "zero_point_energy_to_add_eV": {"barrier": {"H": -0.08, "D": -0.056}, "top_over_H₂_in_the_gas": {"H": 0.1, "D": 0.07}, "reverse_barrier": {"H": -0.054, "D": -0.038}, "reaction_energy": {"H": -0.025, "D": -0.018}}}, "rates": {"about": "Estimates as (kT/h) exp(−barrier/kT), with any zero-point term above, and with no entropy or tunnelling. They are for atoms that already lie as at that end, so the supply of a reactant isn't in them. A barrier under 0.15 eV has none, nor has a path with no top between its ends, or an end that is held or that lies over a dip. The isotope ratio is from the harmonic partition functions of the modes above. An error of 0.1 eV is a factor of 18 at 125 °C, and of 6 at 400 °C.", "reverse at 125 °C": {"log10_per_second": {"HSE06": -7.5, "HISS": -10.4, "r²SCAN": -6.3, "RPBE": -5.0}, "spread_in_decades": 5.4, "rate_over_that_with_D_for_every_moving_H": 1.7}, "reverse at 400 °C": {"log10_per_second": {"HSE06": 1.0, "HISS": -0.7, "r²SCAN": 1.8, "RPBE": 2.5}, "spread_in_decades": 3.2, "rate_over_that_with_D_for_every_moving_H": 1.5}}, "electrons_in_HSE06": {"gap of monolayer WS₂, eV": 2.07, "start": {"iao_charges": {"H199": 0.04, "H200": 0.01, "Hf88": 1.29, "Hf52": 1.37, "Hf71": 1.38}, "localised orbitals over the valence edge of monolayer WS₂": [{"eV": 1.85, "spin": "both", "filling": 1.0, "largest_shares": {"Hf88": 0.18, "H200": 0.15, "Hf71": 0.14, "Hf58": 0.08}}]}, "top": {"iao_charges": {"H199": -0.11, "H200": -0.06, "Hf88": 1.35, "Hf52": 1.35, "Hf71": 1.43}, "localised orbitals over the valence edge of monolayer WS₂": [{"eV": 1.77, "spin": "both", "filling": 1.0, "largest_shares": {"H200": 0.23, "H199": 0.18, "Hf88": 0.11, "Hf71": 0.09}}]}, "end": {"iao_charges": {"H199": -0.29, "H200": -0.32, "Hf88": 1.48, "Hf52": 1.49, "Hf71": 1.52}, "localised orbitals over the valence edge of monolayer WS₂": [{"eV": -0.85, "spin": "both", "filling": 1.0, "largest_shares": {"H199": 0.23, "H200": 0.19, "O168": 0.08, "O104": 0.05}}]}}, "ends_in_HSE06": {"start": [{"atom": "H199", "bonds_angstrom": {"H200": 0.779}}, {"atom": "H200", "bonds_angstrom": {"H199": 0.779, "Hf52": 2.118}, "bond_angles_degrees": [81.1]}, {"atom": "Hf88", "bonds_angstrom": {"O176": 2.055, "O100": 2.09, "O120": 2.119, "O110": 2.126, "O104": 2.273, "O180": 2.32}}, {"atom": "Hf52", "bonds_angstrom": {"O95": 2.021, "O174": 2.118, "H200": 2.118, "O108": 2.143, "O168": 2.191, "O186": 2.297, "O143": 2.3}}, {"atom": "Hf71", "bonds_angstrom": {"O179": 2.047, "O151": 2.069, "O186": 2.075, "O185": 2.103, "O150": 2.288, "O107": 2.473}}], "end": [{"atom": "H199", "bonds_angstrom": {"Hf52": 1.917, "Hf58": 2.006}, "bond_angles_degrees": [125.8]}, {"atom": "H200", "bonds_angstrom": {"Hf71": 1.947, "Hf88": 1.95}, "bond_angles_degrees": [151.7]}, {"atom": "Hf88", "bonds_angstrom": {"H200": 1.95, "O176": 2.046, "O110": 2.109, "O100": 2.132, "O120": 2.137, "O180": 2.221, "O104": 2.3}}, {"atom": "Hf52", "bonds_angstrom": {"H199": 1.917, "O95": 1.974, "O108": 2.046, "O174": 2.071, "O143": 2.158, "O186": 2.39}}, {"atom": "Hf71", "bonds_angstrom": {"H200": 1.947, "O179": 2.043, "O151": 2.056, "O185": 2.095, "O186": 2.119, "O150": 2.189, "O107": 2.538}}]}, "near_atoms_in_HSE06_angstrom": {"start": {"H200": [-0.23, -0.63, -0.15], "H199": [-0.73, -1.23, -0.24], "Hf52": [-1.93, 0.44, -0.83], "O110": [1.39, -0.97, -1.56], "O186": [-1.78, 0.48, 1.46], "Hf88": [2.33, 0.64, -0.53], "Hf71": [0.04, 0.97, 2.33], "O104": [2.25, -1.09, 0.94], "O168": [-0.98, 2.02, -2.01], "O95": [-1.59, -0.39, -2.64], "O130": [-0.05, -3.05, 1.0], "O185": [0.21, -1.02, 3.01], "O107": [-0.8, 2.97, 1.14], "O108": [-2.98, -1.25, -0.03], "O100": [1.94, 2.63, -1.01], "Hf58": [0.03, 3.27, -0.73], "O179": [1.45, 2.43, 2.16], "Hf93": [2.53, -2.47, -0.66], "O174": [-3.15, 2.01, -0.11], "O176": [3.63, 1.14, 0.98], "O120": [2.91, 0.83, -2.56], "Hf53": [2.0, -0.95, -3.43], "O129": [-1.43, -3.41, -1.75], "O180": [3.99, -0.9, -1.06], "Hf65": [-2.79, 2.54, 1.93], "O151": [-1.19, 2.22, 3.43], "Hf86": [-0.56, -4.44, -0.24], "O143": [-3.85, 0.67, -2.07], "O150": [0.72, 0.97, 4.51], "Hf67": [-5.12, 1.13, -0.41], "Hf63": [-1.31, 4.61, -3.41], "O155": [4.38, -0.75, -4.18]}, "top, those over 0.1 Å from the start": {"H200": [0.0, 0.0, 0.0], "H199": [-0.52, -0.79, -0.22]}, "end, those over 0.1 Å from the start": {"H200": [0.81, 0.62, 0.72], "H199": [-0.46, 1.28, -0.63], "Hf52": [-2.14, 0.38, -0.89], "O110": [1.24, -1.0, -1.43], "Hf88": [2.34, 0.54, -0.49], "Hf71": [0.04, 0.92, 2.48], "O104": [2.31, -1.22, 0.99], "O168": [-1.04, 2.48, -2.48], "O95": [-1.58, -0.17, -2.7], "O185": [0.21, -1.08, 3.09], "O108": [-2.87, -1.32, -0.03], "O100": [1.78, 2.53, -1.02], "Hf58": [-0.14, 3.25, -0.8], "O179": [1.42, 2.41, 2.28], "Hf93": [2.45, -2.54, -0.64], "O120": [2.85, 0.7, -2.56], "Hf53": [1.74, -0.99, -3.35], "Hf63": [-1.36, 4.48, -3.49], "O155": [4.6, -0.73, -4.19]}}, "run_times": ["r²SCAN relaxation in our DFT code (198 atoms): 143 s on 16 vCPUs (AMD EPYC).", "r²SCAN single point with a search for lower states in our DFT code, 5 runs (197 to 199 atoms): 217 to 1,191 s each on 16 vCPUs (AMD EPYC, AMD EPYC 9755, Intel Xeon, Intel Xeon 6975P-C).", "sketches of the reaction's routes from a model of springs: 5 s on 2 vCPUs (AMD EPYC).", "searches for saddles and their ends with a learned potential, and not DFT (199 atoms): 37 s on one shared H100.", "r²SCAN single point in our DFT code, 2 runs (199 atoms): 240 to 241 s each on 16 vCPUs (Intel Xeon).", "r²SCAN relaxation of a reaction's end in our DFT code, 5 runs (197 to 199 atoms): 150 to 1,156 s each on 16 vCPUs (AMD EPYC, Intel Xeon, Intel Xeon Platinum 8488C).", "r²SCAN elastic band in our DFT code (199 atoms): 1,840 s on 16 vCPUs (Intel Xeon).", "HSE06 relaxation in our DFT code (198 atoms): 1,190 s on 16 vCPUs (AMD EPYC).", "HSE06 single point with a search for lower states in our DFT code (198 atoms): 57 s on one H200.", "HSE06 relaxation of a reaction's end in our DFT code, 2 runs (199 atoms): 1,520 to 2,772 s each on 16 vCPUs (AMD EPYC 9755, Intel Xeon).", "HSE06 elastic band in our DFT code (199 atoms): 10,682 s on 32 vCPUs (Intel Xeon).", "HSE06 single point with a search for lower states in our DFT code, 4 runs (197 to 199 atoms): 55 to 59 s each on one H100.", "HSE06 relaxation of a reaction's end in our DFT code (197 atoms): 27 s on one H100.", "HISS single point with a search for lower states in our DFT code, 5 runs (197 to 199 atoms): 77 to 91 s each on one H100.", "RPBE single point with a search for lower states in our DFT code, 5 runs (197 to 199 atoms): 154 to 585 s each on 16 vCPUs (AMD EPYC, AMD EPYC 9755, Intel Xeon).", "r²SCAN displacements of hydrogen in our DFT code, 3 runs (199 atoms): 410 to 619 s each on 16 vCPUs (AMD EPYC, Intel Xeon 6975P-C)."]}